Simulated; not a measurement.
{"formula": "GeSb2Te4", "space_group": "R-3m", "property": "core-level binding energy in X-ray photoemission", "of": {"line": "Sb 3d5/2"}, "method": {"name": "HSE06 without the valence electrons' spin–orbit coupling, with a core electron taken out of one atom in a supercell of 63 atoms, and the valence electrons relaxed (ΔSCF)", "program": "dft", "known_error": "In our tests without moments, this calculation in HSE06 put 15 measured lines of elements past Ti too low by 0.4 to 2.8 eV, so only differences between one element's crystals should be set against measurements."}, "notes": ["The hole leaves the supercell charged. The DFT code adds 0.04 eV for its periodic images, with the electrons' permittivity of 29.0 to 49.6 that it gives in r²SCAN.", "Counted from the valence band's top, an energy tells as much of that top as of the atom's charge, and a spectrum that is counted from the Fermi level would lie higher.", "If the valence band's top is mainly of the p states of Te, spin–orbit coupling would raise it, and the energy with it, by tenths of an eV.", "The energies are the calculation's own, with no measured line to set their scale. In the supercell, the DFT code's search for a lower state of the electrons was off. Satellites, vibrations and surfaces are left out.", "The remaining notes are on the crystal's structure and ground state.", "Without spin–orbit coupling, a narrow gap in r²SCAN+rVV10 of a compound of Sb, Te, Hg or Tl can be too wide as well as too narrow.", "With spin–orbit coupling a gap in r²SCAN+rVV10 is usually too narrow, so it needn't be nearer the real one than the gap without."], "values": {"binding_energy_from_the_valence_band_top_eV": 526.16, "counted_from": "the valence band's top"}, "structure": {"cell": {"a": 4.26, "c": 41.382}, "sites": [["Ge", "3a", 0, 0, 0], ["Sb", "6c", 0, 0, 0.4224], ["Te", "6c", 0, 0, 0.1302], ["Te", "6c", 0, 0, 0.2928]], "relaxed_in": "r²SCAN+rVV10", "starting_structure": "a calculated one from the Alexandria database"}, "ground_state": {"method": "r²SCAN+rVV10", "program": "dft", "energy_above_hull_meV_per_atom": 8, "magnetic_order": "none"}, "notes_on_the_results": {"notes": ["The same calculation in plain r²SCAN gives 528.71 eV. Part of that difference is the core's own, and alike in all of the element's crystals."]}, "run_times": {"this_property": ["HSE06 single point (7 atoms, 54 k-points): 19 s on 16 vCPUs (AMD EPYC).", "r²SCAN DFPT permittivity and Born charges with their ground state (7 atoms, 169 k-points, 289-point k-mesh for the density and further k-points of its own for the field's response): 80 s on 16 vCPUs (AMD EPYC).", "pydefect, image-charge correction: 2 s on 4 vCPUs (AMD EPYC).", "HSE06 ΔSCF core-level binding energy from a ground state and a spin-polarised core-hole run (63 atoms, 6 k-points): 2.2 h on 32 vCPUs (Intel Xeon).", "r²SCAN+rVV10 single point (7 atoms, 54 k-points): 7 s on 4 vCPUs (AMD EPYC).", "r²SCAN single point (7 atoms, 54 k-points): 5 s on 4 vCPUs (AMD EPYC).", "r²SCAN ΔSCF core-level binding energy from a ground state and a spin-polarised core-hole run (63 atoms, 6 k-points): 3.8 min on 16 vCPUs (AMD EPYC).", "Together these used 72 vCPU-hours."]}}